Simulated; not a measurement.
{"formula": "Mg2Ta2O7", "space_group": "P-1", "property": "band gap under pressure", "method": {"name": "r²SCAN, from cells of slightly less and more volume with the shape and atoms relaxed, at 0 K", "program": "dft", "known_error": "In our tests of r²SCAN on nine mostly stiff crystals without moments, the gap's dE/d ln V was on average 1.0 eV from the measured one and its dE/dP 7 meV per GPa, though a soft crystal's error per GPa can be many times that."}, "notes": ["The slopes leave out spin–orbit coupling, which can change them.", "The remaining notes are on the crystal's structure and ground state.", "In a wide-gap oxide of Ti, V, Nb, Ta, Mo or W, the gap in r²SCAN is typically 0 to 15% below the measured edge of absorption, by our tests."], "structure": {"cell": {"a": 5.26, "b": 5.095, "c": 5.429, "alpha": 102.3, "beta": 101.92, "gamma": 92.88}, "sites": [["Mg", "2i", 0.034, 0.3414, 0.252], ["Ta", "2i", 0.4194, 0.2073, 0.8087], ["O", "1f", 0.5, 0, 0.5], ["O", "2i", 0.1254, 0.3201, 0.6163], ["O", "2i", 0.2594, 0.9268, 0.9398], ["O", "2i", 0.3279, 0.4743, 0.1276]], "relaxed_in": "r²SCAN", "starting_structure": "a guess, made by putting other elements into another crystal's structure, and relaxing or resizing it with learned potentials"}, "values": {"gap_slope_with_pressure_meV_per_GPa": 31.7, "gap_slope_with_log_volume_eV": -3.73, "least_direct_gap_slope_with_log_volume_eV": -3.51, "hydrostatic_bulk_modulus_GPa": 118}, "ground_state": {"method": "r²SCAN", "program": "dft", "energy_above_hull_meV_per_atom": 41, "band_gap_eV": 4.48, "band_gap_with_spin_orbit_eV": 4.47, "magnetic_order": "none"}, "notes_on_the_results": {"notes": ["With 2% less and more volume (steps of 0.02 in ln V), and the shape and atoms relaxed, the pressure changes by +2.35 and −2.36 GPa, which is a bulk modulus of 118 GPa. Each 1% of volume changes a by 0.41%, b by 0.35% and c by 0.30%, and the angles too.", "The r²SCAN gap changes by +73 meV when squeezed and by −77 meV when stretched, so dE/d ln V is −3.73 eV and dE/dP is 31.7 meV per GPa.", "The least direct gap changes by +71 meV when squeezed and by −69 meV when stretched, so its dE/d ln V is −3.51 eV and its dE/dP is 29.8 meV per GPa.", "The remaining notes are on the crystal's structure and ground state.", "The crystal's relaxation began in space group P-1 with 22 atoms in the primitive cell, and ended within 0.03 Å of a smaller cell in that group."]}, "run_times": {"this_property": ["r²SCAN relaxation in a fixed cell, 9 runs (11 atoms, 280 k-points): from 9 s (1 step) to 24 s (6 steps) on 16 vCPUs (AMD EPYC), summing to 2.8 min.", "r²SCAN single point with band energies, 3 runs (11 atoms, 75 k-points): from 5 s (bands at 106 k-points) to 8 s (bands at 126 k-points) on 16 vCPUs (AMD EPYC), summing to 20 s.", "Together these used 50 vCPU-minutes."]}}